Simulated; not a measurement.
{"fragment": "Mo(NO)", "formula": "MoNO", "face": "Mo(111)", "about": "Part of a network of reactions for the thermal atomic layer deposition of Mo on itself. The slab was cut from the crystal at rev-vdW-DF2's lattice (a = 3.149 Å), and is 9.7 Å thick, with its lowest 50% of atoms held. In rev-vdW-DF2 its surface energy is 8% above that of the lowest face that was tried, (110). In rev-vdW-DF2's tests of this slab with Cl, CO and an adatom, a finer k-mesh than the energies' moved an energy of adsorption by up to 0.03 eV (1.5%), a wider cell (where the site was the same) by 0.010 eV (0.6%), and more held layers by 0.06 eV (3.7%), where the percentages are of those energies' mean size.", "method": "Plane-wave PAW DFT. rev-vdW-DF2 made the structures and vibrations, from starts that learned potentials proposed, and r²SCAN+rVV10, optB88-vdW and RPBE are single points on those structures. optB88-vdW is close kin to rev-vdW-DF2, so their agreement shows little, and RPBE has no dispersion, so it binds large fragments too weakly. A star marks what is adsorbed. Each fragment is alone in its cell on a clean face, where a film that grows is crowded and rough. Energies are electronic, with no zero-point energy unless they say so. The slab is Mo84, with its lowest 42 atoms held, in a cell of 1.20 nm² by 25 Å, with a dipole correction. Its k-mesh is 2×2 shifted for structures and 3×3 shifted for energies, which are extrapolated from a Gaussian smearing of 0.2 eV. Each energy had a search for lower electronic states. rev-vdW-DF2's also tested for a magnet, and the other methods have spin only where it found one. Free molecules and solids were relaxed in rev-vdW-DF2 too, in cells and meshes of their own, and each method has one cutoff for them and the slab. Atoms count as bonded within 1.22 times the sum of their covalent radii plus 0.1 Å, and hollows of different stacking aren't told apart. Wavenumbers are with the slab held still, so by the reduced mass the stretch of a bond to one of its atoms is too low, by up to about half where that atom is much the lighter.", "search": "The learned potential PET-MAD relaxed 112 starts, which were made by docking it at random sites. It then tried 64 changes to the lowest. Another learned potential relaxed 144 more starts. DFT relaxed 5 of the proposed structures.", "known_errors": ["Against 9 binding energies of H, O and small molecules on Ru, Rh and Ir, derived from measurements, the mean absolute error was 0.33 eV (29% of the mean size) in rev-vdW-DF2, 0.49 (43%) in r²SCAN+rVV10, 0.33 (29%) in optB88-vdW and 0.29 (25%) in RPBE. In rev-vdW-DF2, all of them were too strong. RPBE's error is mostly that of NH₃ and two alkanes, which it binds too weakly or not at all. In rev-vdW-DF2, 7 differences between them of over 0.2 eV (0.61 on average) were 25% off, and 100% had the right sign. So rev-vdW-DF2 missed our pass mark (0.2 eV and 25%, with differences under 50% off and 85% right in sign). Trends between faces are barely tested. No measured case had a halogen, a precursor or a large ligand, or was on Mo or a compound.", "In all 26 whole reactions that were checked against tabulated enthalpies (of metal halides, carbonyls and RuO₄), all four methods put the way from the gaseous precursor to the film too far uphill, by a mean 1.6 to 1.9 eV a molecule (47% to 57% of the mean size). Their spread doesn't show this error, and how it's shared among the steps is unknown.", "A random 75 early fragments were searched again, about three times as hard and from another seed. In rev-vdW-DF2 that found a state over 0.1 eV lower (3% of a mean formation energy) in 6 of them, by at most 0.8 eV. The larger ones among them had had about 50 to 65 starts on PET-MAD, where later ones have 112."], "first_starts_that_became_something_else_on_PET-MAD": {"MoN* + O*": 12, "Mo* + N* + O*": 1}, "formation_energy_eV": {"reaction": "Mo(solid) + NH3(g) + H2O(g) → Mo(NO)* + 2.5 H2(g)", "rev-vdW-DF2": 1.09, "r²SCAN+rVV10": 1.24, "optB88-vdW": 1.0, "RPBE": 1.6, "range": "0.60 eV, 49% of their mean size (0.24 eV without RPBE)", "signs": "agree"}, "in_rev-vdW-DF2": {"bonded": "Mo to 7 Mo; N to 2 Mo", "bonds_to_the_slab_Å": {"Mo1–Mo(s)": [2.54, 2.62, 2.76, 2.87, 2.95, 3.01, 3.16], "N2–Mo(s)": [2.04, 2.07]}, "own_bonds_Å": {"Mo1–N2": 2.12, "Mo1–O3": 2.0, "N2–O3": 1.39}, "bader_charge_e": -0.82, "bader_charges_e": {"Mo1": 0.46, "N2": -0.66, "O3": -0.61}, "work_function_eV": {"clean": 4.27, "with_it": 4.58}, "d_band_centre_of_the_bonded_atoms_when_clean_eV": -0.17, "largest_move_of_a_slab_atom_Å": 0.14, "wavenumbers_cm-1": "109 131 159 195 290 389 461 488 888", "poses_and_their_eV_above_it_on_the_structures_mesh": [["Mo to 7 Mo; N to 2 Mo", 0.0], ["Mo to 7 Mo; N to 1 Mo", 0.22], ["Mo to 7 Mo; N to 2 Mo; O to 1 Mo", 0.26], ["Mo to 7 Mo; N to 1 Mo; O to 1 Mo", 0.4]], "structure_Å": "Mo1 0.00 0.00 0.96; N2 -1.68 1.27 1.23; O3 -1.24 0.64 2.39; Mo(s) 0.10 0.11 -1.58; Mo(s) 1.79 2.03 -0.68; Mo(s) -2.45 0.61 -0.58; Mo(s) 0.96 -2.33 -0.70; Mo(s) -0.71 2.64 0.09; Mo(s) 2.59 -0.40 0.08; Mo(s) -1.53 -1.93 0.08"}, "doubts": ["Some of these results are doubtful; see the notes after them."], "notes_on_the_results": {"doubts": ["In DFT 1 of its 5 starts didn't stay whole, and the lowest of those became MoN* + O*, so this minimum may be a high and short-lived one, whose energy is no guide to how strongly the face binds it."]}, "run_times": ["a search for a fragment's poses with the learned potential PET-MAD (87 atoms): 438 s on 16 vCPUs (AMD EPYC).", "relaxations with a learned potential, and not DFT (87 atoms): 24 s on one shared H100.", "rev-vdW-DF2 relaxation of a slab, 6 runs (84 to 87 atoms): 71 to 1,107 s each on 16 vCPUs (AMD EPYC, Intel Xeon).", "rev-vdW-DF2 single point on a slab, with a search for lower electronic states, 3 runs (84 to 87 atoms): 55 to 929 s each on 16 vCPUs (AMD EPYC, Intel Xeon).", "r²SCAN+rVV10 single point on a slab, with a search for lower electronic states, 2 runs (84 to 87 atoms): 183 to 319 s each on 16 vCPUs (AMD EPYC, Intel Xeon).", "optB88-vdW single point on a slab, with a search for lower electronic states, 2 runs (84 to 87 atoms): 81 to 742 s each on 16 vCPUs (Intel Xeon).", "RPBE single point on a slab, with a search for lower electronic states, 2 runs (84 to 87 atoms): 168 to 206 s each on 16 vCPUs (Intel Xeon).", "rev-vdW-DF2 force constants of an adsorbate by finite differences in the DFT code (87 atoms): 518 s on 16 vCPUs (AMD EPYC)."]}